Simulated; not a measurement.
{"formula": "Cs2AgAsBr6", "space_group": "Fm-3m", "property": "effective masses", "method": {"name": "r²SCAN+rVV10 without spin–orbit coupling or phonons, as the bare bands' conductivity masses, averaged over each edge's carriers at 300 K", "program": "The DFT code and BoltzTraP2 26.3.1", "known_error": "In our tests against HSE06 with spin–orbit coupling, r²SCAN's mean masses were 8% off for the electrons of 12 semiconductors and 13% off for the holes of nine, which were mostly too light."}, "notes": ["The distance to the next band is the least at one k-point, among the states within 0.1 eV of the edge.", "The remaining notes are on the crystal's structure and ground state.", "r²SCAN+rVV10 puts Cu's and Ag's filled d levels too high, so such a compound's gap is typically 1 to 2 eV too narrow, and can close."], "values": {"electron_mass_mₑ": 0.27, "electron_density_of_states_mass_mₑ": 0.67, "effective_density_of_conduction_states_at_300_K_per_cm3": 1.4e+19, "conduction_bottom_at": "L", "distance_to_the_next_conduction_band_eV": 2.3, "hole_mass_mₑ": 0.37, "hole_density_of_states_mass_mₑ": 1.0, "effective_density_of_valence_states_at_300_K_per_cm3": 2.6e+19, "valence_top_at": "X", "distance_to_the_next_valence_band_eV": 0.77}, "structure": {"cell": {"a": 10.862}, "sites": [["Cs", "8c", 0.25, 0.25, 0.25], ["Ag", "4a", 0, 0, 0], ["As", "4b", 0.5, 0.5, 0.5], ["Br", "24e", 0.2558, 0, 0]], "relaxed_in": "r²SCAN+rVV10", "starting_structure": "a calculated one from the Materials Project"}, "ground_state": {"method": "r²SCAN+rVV10", "program": "dft", "energy_above_hull_meV_per_atom": 1, "magnetic_order": "none"}, "run_times": {"this_property": ["r²SCAN+rVV10 single point with band energies (10 atoms, 3×3×3 k-mesh, bands at 16 k-points): 11 s on 4 vCPUs (Intel Xeon).", "r²SCAN+rVV10 single point with band energies, 5 runs (10 atoms, 3×3×3 k-mesh): from 7 s (bands at 217 k-points) to 15 s (bands at 320 k-points) on 16 vCPUs (AMD EPYC), summing to 52 s.", "BoltzTraP2, band interpolation and Boltzmann transport (10 atoms, 2 bands, 423 irreducible k-points): 9 s on 4 vCPUs (Intel Xeon).", "Together these used 15 vCPU-minutes."]}}